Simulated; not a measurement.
{"formula": "FeInF6", "space_group": "R-3", "property": "orbital make-up of the electronic states", "method": {"name": "r²SCAN+U (U = 2.5 eV on Fe), with Löwdin's projections of the states", "program": "our DFT code", "known_error": "In our tests on eleven compounds of Cr to Ni, VASP's U, which acts on other orbitals than our DFT code's, gave the d states 1 to 9 points more of the valence edge, in one made the lowest empty state another band's, and moved the d states' centre up by up to 0.4 eV and the anion's p down by up to 0.6 in the five where those were compared, while another choice of orbitals often changes a share by 10 to 60% of itself."}, "notes": ["Our DFT code projects the states on free atoms' orbitals, made orthogonal by Löwdin's method, and our own script averages over energy, so counts and shares are approximate.", "A shell's centre is the mean energy of the middle 80% of its filled states, over all its element's atoms, and its marks are the means around their 10% and 90% points. Its count includes its share of the bonds, so a formally empty shell has one too.", "What a shell has below the lowest energy that is counted, as in the 2s bands of N, O and F, is left out, so its count can be short.", "Energies are from the valence-band top, and states are counted down to −12 eV, or −17 for In 5s. A shell may have gaps between its marks, so its centre is a mean and needn't be a level. Weight in a distant band can pull a mark far out, and the centre too.", "The U lowers the filled states of the shell that it acts on and raises the empty ones, so these figures depend on its size.", "The shares of the highest filled and the lowest empty state are means over any states that are degenerate with them. Those within 0.3 eV can differ, since a flatter band nearby can outweigh that state.", "The rest of the states lies in shells that aren't named, such as most elements' outer s, or in no orbital, as between the atoms. Most metals' empty p shells aren't projected on, so their neighbours' counts and shares take in part of that weight.", "These states are calculated without spin–orbit coupling, which would split In 5p.", "The remaining notes are on the crystal's structure and ground state.", "In our tests on five chlorides and bromides, the gap in r²SCAN with a U was up to 1.5 eV too narrow. We have tested no fluoride, whose gap may be several eV too narrow.", "r²SCAN+U can choose the wrong magnetic order, or give one to a crystal that really has none."], "structure": {"cell": {"a": 5.188, "c": 14.01}, "sites": [["Fe", "3a", 0, 0, 0], ["In", "3b", 0, 0, 0.5], ["F", "18f", 0.0138, 0.3813, 0.747]], "relaxed_in": "r²SCAN+U (U = 2.5 eV on Fe)", "starting_structure": "a calculated one, made by putting other elements into a structure from the Materials Project or the Crystallography Open Database and relaxing it with the learned potential PET-OMat"}, "values": {"filled_shells": {"Fe 3d": {"electrons_per_atom": 5.5, "centre_eV": -5.06, "lower_mark_eV": -6.4, "upper_mark_eV": -1.2}, "In 5s": {"electrons_per_atom": 0.4, "centre_eV": -4.91, "lower_mark_eV": -6.3, "upper_mark_eV": -2.6}, "In 5p": {"electrons_per_atom": 0.5, "centre_eV": -3.09, "lower_mark_eV": -4.8, "upper_mark_eV": -1.7}, "F 2p": {"electrons_per_atom": 5.7, "centre_eV": -2.07, "lower_mark_eV": -4.4, "upper_mark_eV": -1.0}}, "shares_within_0.3_eV_of_the_valence_band_top_percent": {"F 2p": 73, "Fe 3d": 23, "the rest": 3}, "shares_within_0.3_eV_of_the_conduction_band_bottom_percent": {"Fe 3d": 92, "F 2p": 7}, "shares_of_the_highest_filled_state_percent": {"F 2p": 73, "Fe 3d": 23, "the rest": 4}, "shares_of_the_lowest_empty_state_percent": {"Fe 3d": 91, "F 2p": 5, "In 5s": 3, "the rest": 1}}, "ground_state": {"method": "r²SCAN+U", "program": "our DFT code", "energy_above_hull_meV_per_atom": 7, "magnetic_order": "antiferromagnetic"}, "run_times": {"this_property": ["Our DFT code, r²SCAN+U single point with density of states (16 atoms, 100 k-points, 880-point k-mesh for the density of states, spin-polarised): 1.7 min on 16 vCPUs (AMD EPYC)."]}}